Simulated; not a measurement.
{"formula": "LiCuNp2O2Te2", "space_group": "P-4m2", "property": "effective masses", "method": {"name": "r²SCAN without spin–orbit coupling or phonons, as the bare bands' conductivity masses, averaged over each edge's carriers at 300 K", "program": "The DFT code and BoltzTraP2 26.3.1"}, "notes": ["A carrier's mass is the harmonic mean over directions.", "The distance to the next band is the least at one k-point, among the states within 0.1 eV of the edge.", "The masses are averaged over magnetic domains.", "The moments are held in their order, which a real crystal may have lost at 300 K. Another order, even of nearly the same energy, can halve or double a heavy mass.", "Values are capped at 50 mₑ. A heavier mass is only rough, and the interpolation's noise can make it far too light.", "In reality an actinide's 5f bands are much changed by spin–orbit coupling and by correlation, which are left out, so the figures for any edge that is made of them are only a rough guide.", "The remaining notes are on the crystal's structure and ground state.", "A partly filled 5f shell has several states in r²SCAN, and a calculation can end in one that is up to 0.1 eV per atom above the lowest, with another gap and another ranking of the magnetic orders.", "The ground state's moments on neptunium are the spins alone, without the orbital moments that spin–orbit coupling brings. The real moments on neptunium, and their order, may be quite different, or they may vanish.", "r²SCAN puts the filled 5f levels of neptunium too high and the empty ones too low, so the real gap may be much wider than r²SCAN's.", "With spin–orbit coupling a gap in r²SCAN is usually too narrow, so it needn't be nearer the real one than the gap without.", "r²SCAN can choose the wrong magnetic order, or give one to a crystal that really has none."], "caution": "Some of these results are doubtful; see the notes after them.", "structure": {"cell": {"a": 4.104, "c": 9.433}, "sites": [["Li", "1a", 0, 0, 0], ["Cu", "1b", 0.5, 0.5, 0], ["Np", "2g", 0, 0.5, 0.3744], ["O", "1c", 0.5, 0.5, 0.5], ["O", "1d", 0, 0, 0.5], ["Te", "2g", 0, 0.5, 0.8199]], "relaxed_in": "r²SCAN", "starting_structure": "a calculated one from the Open Quantum Materials Database"}, "values": {"electron_mass_mₑ": 2.8, "electron_masses_by_direction_mₑ": {"in the ab plane": 2.7, "along c": 3.1}, "electron_density_of_states_mass_mₑ": 2.7, "effective_density_of_conduction_states_at_300_K_per_cm3": 1.1e+20, "distance_to_the_next_conduction_band_of_its_spin_eV": 0.02, "hole_mass_mₑ": 6.9, "hole_masses_by_direction_mₑ": {"in the ab plane": 4.7, "along c": "over 50"}, "hole_density_of_states_mass_mₑ": 11, "effective_density_of_valence_states_at_300_K_per_cm3": 9.6e+20, "distance_to_the_next_valence_band_of_its_spin_eV": 0.0}, "ground_state": {"method": "r²SCAN", "program": "dft", "energy_above_hull_meV_per_atom": 14, "magnetic_order": "antiferromagnetic"}, "notes_on_the_results": {"notes": ["Holes: 4.69 mₑ in the ab plane and 110 along c, with a harmonic mean of 6.89. Their density-of-states mass, with all bands and valleys, is 11.3 mₑ. At the edge's own wavevector, the next band of its spin lies 0.11 eV lower. Among the states within 0.1 eV of the edge, that vertical distance falls to zero.", "The gap of these bands, 1.42 eV, is well under HSE06's, 2.40, so their edges may be other states than the real ones, or have other shapes.", "The magnetic cell is twice as large as the crystal's primitive cell. That folds the bands, so the next band can be the same one, brought from another wavevector."], "on_the_method": {"known_error": "We have no test on magnets or on bands as narrow as its holes', whose masses depend strongly on the functional, and whose real carriers often hop as small polarons."}}, "run_times": {"this_property": ["r²SCAN single point with band energies, 6 runs (16 atoms, 120 k-points, spin-polarised): from 2.8 min (bands at 224 k-points) to 7.2 min (bands at 320 k-points) on 16 vCPUs, summing to 30 min.", "BoltzTraP2, band interpolation and Boltzmann transport (16 atoms, 32 bands, 428 irreducible k-points): 9 s on 4 vCPUs (Intel Xeon).", "Together these used 7.9 vCPU-hours."]}}